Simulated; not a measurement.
{"formula": "KCu2RuBr8", "space_group": "P-1", "property": "refractive index and optical absorption", "method": {"name": "r²SCAN+rVV10 by independent particles, moved to HSE06's gap, without excitons, local fields, phonons or spin–orbit coupling", "program": "dft", "known_error": "Our tests don't cover a spectrum that fails its checks."}, "notes": ["The remaining notes are on the crystal's structure and ground state.", "r²SCAN binds monovalent Cu in halides too weakly against divalent Cu and the metal, by 0.3 to 0.5 eV for each Cu atom in our tests against measurement. So it makes the real CuCl, CuBr and CuI unstable, and halides with less Cu too stable.", "Without a U, the gap in r²SCAN+rVV10 of a compound with moments on an open d shell can be several times too narrow.", "r²SCAN+rVV10 can choose the wrong magnetic order, or give one to a crystal that really has none."], "caution": "Some of these results are doubtful; see the notes after them.", "values": {"refractive_index_at_589_nm": null, "onset_of_direct_absorption_at_1_per_μm_eV": null}, "structure": {"cell": {"a": 6.295, "b": 6.767, "c": 8.524, "alpha": 70.73, "beta": 80.85, "gamma": 83.69}, "sites": [["K", "1a", 0, 0, 0], ["Cu", "2i", 0.4703, 0.5224, 0.81], ["Ru", "1g", 0, 0.5, 0.5], ["Br", "2i", 0.0806, 0.5074, 0.7796], ["Br", "2i", 0.1578, 0.839, 0.3664], ["Br", "2i", 0.3565, 0.3063, 0.4618], ["Br", "2i", 0.4949, 0.7774, 0.9503]], "relaxed_in": "r²SCAN+rVV10", "starting_structure": "a calculated one from the Alexandria database"}, "ground_state": {"method": "r²SCAN+rVV10", "program": "dft", "energy_above_hull_meV_per_atom": 44, "magnetic_order": "antiferromagnetic", "kind_of_order_is_decided_in_this_method": false}, "notes_on_the_results": {"notes": ["The unshifted direct gap is under 0.15 eV. The dipoles grow as one over that gap, and a shift doesn't shrink them, so the absorption near the edge can be far too high. So none of the figures in these notes is given as a value.", "Optical spectrum by independent particles, in the DFT code with r²SCAN+rVV10, without excitons, local fields, phonons or spin–orbit coupling. Every transition is moved up by 0.72 eV, which makes the least direct gap 0.84 eV, as in HSE06. That is also its band gap.", "The transition across r²SCAN+rVV10's least direct gap is forbidden or nearly so: its Kane energy 2|p|²/m is under 0.01 eV. No transition at that point up to 3.0 eV higher has a mean Kane energy of 1 eV. But absorption is strong just above that gap, from transitions at other k-points, so this one doesn't describe the edge, which is given no Kane energy.", "Averaged over polarisations, absorption reaches 1 per μm (10⁴ cm⁻¹) at 0.84 eV, which is at the band gap of 0.84 eV, and 10 per μm at 0.93 eV. At 589 nm (2.10 eV) it is 13 per μm.", "Some polarisation reaches 1 per μm at 0.84 eV, and at 0.94 eV all of them do, a spread of 0.10 eV. The first polarisation lies at 47° from a and the last nearly perpendicular to the ac plane, 89° apart.", "Up to 8 eV, the mean ε₂, smoothed by 0.1 eV, has peaks of 8.4 at 1.1 eV, 3.5 at 3.0 eV and 2.7 at 6.5 eV.", "With the ions held, the mean permittivity is 8.37 in the static limit, for a long-wave index of 2.89 and a birefringence of 0.617. At 589 nm the mean refractive index is 1.87 (1.53 at 31° from c, 1.82 at 18° from a and 2.22 at 52° from b), with a birefringence of 0.690. That photon's energy lies above the direct gap, so the index there is the real part of a complex one, and can change fast with the wavelength. The mean index rises by 0.2726 from 656 to 486 nm, for an Abbe number of 3.2, which doesn't count, since the crystal absorbs at or near those wavelengths.", "Sunlight (AM1.5G) offers 52.4 mA/cm² above the band gap of 0.84 eV, of which a film 500 nm thick on a mirror, with no reflection at its front, absorbs 52.4. With only the radiative loss of a perfect absorber with that gap, the film's efficiency would be 26.9%.", "The shift exceeds the gap that it corrects, so the strength of the absorption near the edge is uncertain. In a magnet one shift for all transitions is crude, and those within an ion's own shell, which colour many such crystals, are missing.", "The remaining notes are on the crystal's structure and ground state.", "Started from a learned potential's guess instead, DFT relaxes the crystal into another form, with space group P-1 and 28.23 Å³ per atom, which is 5 meV per atom lower, and which the energy above the hull doesn't count.", "The ground state leaves out spin–orbit coupling, which is strong on Ru, and can change or remove the moments, and with them the order and any gap."]}, "run_times": {"this_property": ["HSE06 single point with band energies, 3 runs (24 atoms, 18 k-points, spin-polarised): from 99 s (bands at 14 k-points) to 3.1 min (bands at 6 k-points) on 32 vCPUs, summing to 7.0 min.", "PBEsol+U single point, 6 runs (24 atoms, 4 k-points, spin-polarised): 8 to 20 s each on 4 vCPUs (AMD EPYC), summing to 88 s.", "PBEsol+U search for the lowest filling of the orbitals (24 atoms, 4 k-points, spin-polarised, light settings): 80 s on 4 vCPUs (AMD EPYC).", "r²SCAN+rVV10 single point with independent-particle optics (24 atoms, 144 k-points, 249 bands, k·p interpolation between the k-points, spin-polarised): 3.1 min on 16 vCPUs (AMD EPYC).", "r²SCAN+rVV10 single point with independent-particle optics (24 atoms, 144 k-points, 1 k-point for the optics, 41 empty bands, spin-polarised): 7.5 min on 16 vCPUs (Intel Xeon).", "Together these used 6.8 vCPU-hours."]}}